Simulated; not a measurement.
{"series": "H that leaves one passivated site, to end in a nearby bond (at H158, a dangling bond on Si, backed by three C) in a stack of Al₂O₃ on 4H-SiC(0001), by the charge", "what_changes": "the charge", "about": "These values are gathered from the members' own records, and the series may have further members that aren't given here. A pair of members is compared in the methods that have both. The methods disagree on it if two put it in opposite orders, each by more than any stated margin, and it's otherwise too close to tell if one is within that margin. Signs are counted likewise. A percentage is null where the mean size is within the margin. Agreement between methods doesn't show that they're right.", "quantities": [{"quantity": "the reverse barrier, in eV", "methods_and_checks": [{"for": ["no added charge"], "about": "Plane-wave PAW DFT, with waves that fade out about a cutoff of 510 eV and end at 561, the one k-point (¼, ¼, ¼) and 0.01 eV of Gaussian smearing. A learned potential proposed each route, and r²SCAN and HSE06 each relaxed its ends and its elastic band, unless a member's note says otherwise. The other hybrids are single points on HSE06's path, and the other functionals on r²SCAN's. Each member has its own lowest route, so the partner atoms can differ, as well as what the series changes. A route has a start and an end. Each is this route's own local minimum, with the reactants or the products side by side, and their lowest form can lie well under it. Against 10 measured activation energies of H₂'s reaction with dangling bonds and of the H's loss, with zero-point terms, HSE06 was 0.35 eV off on average (16% of their size). That missed our marks, but beat predicting no change between like cases. The others' mean misses were: HISS 0.36 eV (17%), r²SCAN 0.39 eV (18%). At the Si and Ge of a channel, its barriers counted from H₂ in the gas were on average 0.33 eV too low (21%), and its energies to free an H atom 0.48 eV too high (18%). Some of the measured barriers count from H₂ dissolved in the oxide, which could move that first error by 0.1 eV (6%) either way. Those are all in Si, SiGe, SiC or SiO₂, and no other material's, passivant's or step's energy was checked. On Al₂O₃ on 4H-SiC(0001): The disorder of so small a cell leaves a built-in field of about 0.9 V/nm in the film, in HSE06, which shifts its levels with depth."}, {"for": ["+1"], "about": "Plane-wave PAW DFT, with waves that fade out about a cutoff of 510 eV and end at 561, the one k-point (¼, ¼, ¼) and 0.01 eV of Gaussian smearing. A learned potential proposed each route, and r²SCAN and HSE06 each relaxed its ends and its elastic band, unless a member's note says otherwise. The other hybrids are single points on HSE06's path, and the other functionals on r²SCAN's. Each member has its own lowest route, so the partner atoms can differ, as well as what the series changes. A route has a start and an end. Each is this route's own local minimum, with the reactants or the products side by side, and their lowest form can lie well under it. Against 10 measured activation energies of H₂'s reaction with dangling bonds and of the H's loss, with zero-point terms, HSE06 was 0.35 eV off on average (16% of their size). That missed our marks, but beat predicting no change between like cases. The others' mean misses were: HISS 0.36 eV (17%), r²SCAN 0.39 eV (18%). At the Si and Ge of a channel, its barriers counted from H₂ in the gas were on average 0.33 eV too low (21%), and its energies to free an H atom 0.48 eV too high (18%). Some of the measured barriers count from H₂ dissolved in the oxide, which could move that first error by 0.1 eV (6%) either way. Those are all in Si, SiGe, SiC or SiO₂, and no other material's, passivant's or step's energy was checked. For Al₂O₃ on 4H-SiC(0001), the HSE06 barrier for holes from 4H-SiC into amorphous Al₂O₃, at its (0001) face, is 0.25 eV (14%) under one laboratory's measurement. For Al₂O₃ on 4H-SiC(0001), the HSE06 barrier for electrons from 4H-SiC into amorphous Al₂O₃, at its (0001) face, is 0.89 eV (57%) under one laboratory's measurement. On Al₂O₃ on 4H-SiC(0001): The disorder of so small a cell leaves a built-in field of about 0.9 V/nm in the film, in HSE06, which shifts its levels with depth."}], "members": [{"member": "no added charge", "note": "It breaks C127–Si143 and Si143–H286. It forms C127–H286. In HSE06 and r²SCAN H286 ends on C127 alone, and not midway in a bond. The two paths differ in whether C127–Si143 changes, so some of the functionals' spread may come from that.", "HSE06": 0.42, "HISS": 0.4, "r²SCAN": 0.38, "RPBE": 0.42}, {"member": "+1", "note": "It breaks C127–Si139 and Si143–H286. It forms C127–H286 and Si139–H286. In HSE06 and r²SCAN the end lies under 0.03 eV below the top, and so is hardly a minimum.", "HSE06": 0.01, "HISS": 0.0, "r²SCAN": 0.02}], "agreement": {"margin": 0.05, "all methods": {"on_each_member's_sign": {"agree": 1, "disagree": 0, "too_close_to_tell": 1}, "on_each_pair's_order": {"agree": 1, "disagree": 0}}, "HISS against HSE06": {"on_each_member's_sign": {"agree": 1, "disagree": 0, "too_close_to_tell": 1}, "on_each_pair's_order": {"agree": 1, "disagree": 0}, "mean_difference": -0.015, "mean_absolute_difference_as_percent_of_the_mean_size": 7.0, "mean_absolute_difference_in_changes_between_members_as_percent_of_their_mean_size": 2.4}, "r²SCAN against HSE06": {"on_each_member's_sign": {"agree": 1, "disagree": 0, "too_close_to_tell": 1}, "on_each_pair's_order": {"agree": 1, "disagree": 0}, "mean_difference": -0.015, "mean_absolute_difference_as_percent_of_the_mean_size": 11.6, "mean_absolute_difference_in_changes_between_members_as_percent_of_their_mean_size": 12.2}}}, {"quantity": "the top's height over the separated reactants, with the site neutral, any molecule in the gas and any carrier at the band edge of 4H-SiC, in eV", "methods_and_checks": [{"for": ["no added charge"], "about": "Plane-wave PAW DFT, with waves that fade out about a cutoff of 510 eV and end at 561, the one k-point (¼, ¼, ¼) and 0.01 eV of Gaussian smearing. A learned potential proposed each route, and r²SCAN and HSE06 each relaxed its ends and its elastic band, unless a member's note says otherwise. The other hybrids are single points on HSE06's path, and the other functionals on r²SCAN's. Each member has its own lowest route, so the partner atoms can differ, as well as what the series changes. A route has a start and an end. Each is this route's own local minimum, with the reactants or the products side by side, and their lowest form can lie well under it. Against 10 measured activation energies of H₂'s reaction with dangling bonds and of the H's loss, with zero-point terms, HSE06 was 0.35 eV off on average (16% of their size). That missed our marks, but beat predicting no change between like cases. The others' mean misses were: HISS 0.36 eV (17%), r²SCAN 0.39 eV (18%). At the Si and Ge of a channel, its barriers counted from H₂ in the gas were on average 0.33 eV too low (21%), and its energies to free an H atom 0.48 eV too high (18%). Some of the measured barriers count from H₂ dissolved in the oxide, which could move that first error by 0.1 eV (6%) either way. Those are all in Si, SiGe, SiC or SiO₂, and no other material's, passivant's or step's energy was checked. On Al₂O₃ on 4H-SiC(0001): The disorder of so small a cell leaves a built-in field of about 0.9 V/nm in the film, in HSE06, which shifts its levels with depth."}, {"for": ["+1"], "about": "Plane-wave PAW DFT, with waves that fade out about a cutoff of 510 eV and end at 561, the one k-point (¼, ¼, ¼) and 0.01 eV of Gaussian smearing. A learned potential proposed each route, and r²SCAN and HSE06 each relaxed its ends and its elastic band, unless a member's note says otherwise. The other hybrids are single points on HSE06's path, and the other functionals on r²SCAN's. Each member has its own lowest route, so the partner atoms can differ, as well as what the series changes. A route has a start and an end. Each is this route's own local minimum, with the reactants or the products side by side, and their lowest form can lie well under it. Against 10 measured activation energies of H₂'s reaction with dangling bonds and of the H's loss, with zero-point terms, HSE06 was 0.35 eV off on average (16% of their size). That missed our marks, but beat predicting no change between like cases. The others' mean misses were: HISS 0.36 eV (17%), r²SCAN 0.39 eV (18%). At the Si and Ge of a channel, its barriers counted from H₂ in the gas were on average 0.33 eV too low (21%), and its energies to free an H atom 0.48 eV too high (18%). Some of the measured barriers count from H₂ dissolved in the oxide, which could move that first error by 0.1 eV (6%) either way. Those are all in Si, SiGe, SiC or SiO₂, and no other material's, passivant's or step's energy was checked. For Al₂O₃ on 4H-SiC(0001), the HSE06 barrier for holes from 4H-SiC into amorphous Al₂O₃, at its (0001) face, is 0.25 eV (14%) under one laboratory's measurement. For Al₂O₃ on 4H-SiC(0001), the HSE06 barrier for electrons from 4H-SiC into amorphous Al₂O₃, at its (0001) face, is 0.89 eV (57%) under one laboratory's measurement. On Al₂O₃ on 4H-SiC(0001): The disorder of so small a cell leaves a built-in field of about 0.9 V/nm in the film, in HSE06, which shifts its levels with depth."}], "members": [{"member": "no added charge", "note": "It breaks C127–Si143 and Si143–H286. It forms C127–H286. In HSE06 and r²SCAN H286 ends on C127 alone, and not midway in a bond. The two paths differ in whether C127–Si143 changes, so some of the functionals' spread may come from that.", "HSE06": 4.21, "HISS": 4.43, "r²SCAN": 4.22, "RPBE": 4.05}, {"member": "+1", "note": "It breaks C127–Si139 and Si143–H286. It forms C127–H286 and Si139–H286. In HSE06 and r²SCAN the end lies under 0.03 eV below the top, and so is hardly a minimum.", "HSE06": 2.3, "HISS": 2.05, "r²SCAN": 2.68}], "agreement": {"margin": 0.05, "all methods": {"on_each_member's_sign": {"agree": 2, "disagree": 0}, "on_each_pair's_order": {"agree": 1, "disagree": 0}}, "HISS against HSE06": {"on_each_member's_sign": {"agree": 2, "disagree": 0}, "on_each_pair's_order": {"agree": 1, "disagree": 0}, "mean_difference": -0.015, "mean_absolute_difference_as_percent_of_the_mean_size": 7.2, "mean_absolute_difference_in_changes_between_members_as_percent_of_their_mean_size": 24.6}, "r²SCAN against HSE06": {"on_each_member's_sign": {"agree": 2, "disagree": 0}, "on_each_pair's_order": {"agree": 1, "disagree": 0}, "mean_difference": 0.195, "mean_absolute_difference_as_percent_of_the_mean_size": 6.0, "mean_absolute_difference_in_changes_between_members_as_percent_of_their_mean_size": 19.4}}}]}